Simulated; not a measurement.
{"formula": "C12H8O2N4", "space_group": "C2/m", "property": "refractive index and optical absorption", "method": {"name": "r²SCAN+rVV10 by independent particles, moved to HSE06's gap, without excitons, local fields, phonons or spin–orbit coupling", "program": "dft", "known_error": "In our tests on three crystals of molecules or rare-gas atoms the refractive index was 6 to 9% too high, partly because their relaxed cells are denser than the measured ones."}, "notes": ["Local fields, which are strong in a molecule or a molecular ion, would lower the index most along its bonds, and can halve the birefringence, though they hardly changed a carbonate's.", "The onsets rest on HSE06's gap, which is too narrow in such crystals, and leave out excitons, which lower a real edge and so take back much of that error, or reverse it. In our two tests, that gap lay 0.3 and 0.4 eV above the measured edge of absorption.", "Coordinates of k are in the reciprocal axes of the conventional cell."], "caution": "The crystal's structure or ground state is in some doubt; see the notes after the results.", "values": {"refractive_index_at_long_wavelengths": 2.03, "electronic_permittivity": 4.1, "refractive_index_at_589_nm": 2.28, "refractive_index_at_589_nm_by_polarisation": {"along b": 1.64, "perpendicular to the bc plane": 2.03, "along c": 2.97}, "birefringence_at_long_wavelengths": 0.901, "birefringence_at_589_nm": 1.333, "abbe_number": null, "onset_of_direct_absorption_at_1_per_μm_eV": 2.37, "onset_above_band_gap_eV": 0.37, "onset_of_direct_absorption_at_10_per_μm_eV": 2.73, "direct_absorption_at_589_nm_per_μm": 0, "efficiency_of_an_ideal_solar_cell_0.5_μm_thick_by_direct_absorption_percent": 11.2}, "structure": {"cell": {"a": 7.933, "b": 6.091, "c": 10.119, "beta": 99.57}, "sites": [["C", "4i", 0.0739, 0, 0.2942], ["C", "4i", 0.2115, 0, 0.4025], ["C", "4i", 0.3188, 0, 0.9754], ["C", "4i", 0.3551, 0, 0.3442], ["C", "4i", 0.3969, 0, 0.1046], ["C", "4i", 0.4116, 0, 0.8636], ["H", "4i", 0.062, 0, 0.704], ["H", "4i", 0.1805, 0, 0.9507], ["H", "4i", 0.2071, 0, 0.5085], ["H", "4i", 0.4892, 0, 0.3839], ["O", "4i", 0.334, 0, 0.748], ["N", "4i", 0.1266, 0, 0.177], ["N", "4i", 0.3013, 0, 0.2079]], "relaxed_in": "r²SCAN+rVV10", "starting_structure": "a measured one from the Crystallography Open Database"}, "ground_state": {"method": "r²SCAN+rVV10", "program": "dft", "energy_above_hull_meV_per_atom": 347, "magnetic_order": "none"}, "notes_on_the_results": {"notes": ["Every transition is moved up by 0.71 eV, which makes the least direct gap 2.23 eV, as in HSE06. The band gap in HSE06 is 2.00 eV, and without phonons nothing is absorbed between the two.", "The transition across r²SCAN+rVV10's least direct gap, at the zone-boundary point k = (0, 0, 0.5), is forbidden or nearly so: its Kane energy 2|p|²/m is under 0.01 eV. The first transition at that point whose mean Kane energy is 1 eV or more lies 0.90 eV higher.", "Some polarisation reaches 1 per μm at 2.34 eV, and at 2.45 eV all of them do, a spread of 0.11 eV. The first polarisation lies at 5° from c and the last nearly perpendicular to the bc plane, 89° apart.", "Up to 9 eV, the mean ε₂, smoothed by 0.1 eV, has 6 peaks, of which the lowest in energy and the most prominent are 6.9 at 2.9 eV, 7.1 at 4.7 eV, 1.9 at 5.3 eV and 2.4 at 6.9 eV.", "The mean index rises by 0.3323 from 656 to 486 nm, for an Abbe number of 3.9, which doesn't count, since the crystal absorbs at or near those wavelengths.", "Sunlight (AM1.5G) offers 14.6 mA/cm² above the band gap of 2.00 eV, of which a film 500 nm thick on a mirror, with no reflection at its front, absorbs 7.2 by direct transitions. With only the radiative loss of a perfect absorber with that gap, a film's efficiency would be 11.2%.", "The remaining notes are on the crystal's structure and ground state.", "Its volume ends 6% smaller than in the measured structure from which it began. The calculation leaves out thermal and zero-point expansion.", "In our tests on crystals of molecules, so narrow a gap in r²SCAN+rVV10 was typically 25 to 40% narrower than HSE06's, which may itself be too narrow."]}, "run_times": {"this_property": ["HSE06 single point with band energies (26 atoms, 75 k-points, bands at 7 k-points): 26 s on 16 vCPUs (AMD EPYC).", "r²SCAN+rVV10 single point with independent-particle optics (26 atoms, 72 k-points, 36-point k-mesh for the optics, 105 bands, k·p interpolation between the k-points): 18 s on 16 vCPUs (AMD EPYC).", "r²SCAN+rVV10 single point with independent-particle optics (26 atoms, 72 k-points, 1 k-point for the optics, 34 empty bands): 11 s on 16 vCPUs (AMD EPYC).", "Together these used 15 vCPU-minutes."]}}